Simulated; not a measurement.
{"fragment": "CH3CH2CH", "formula": "C3H6", "face": "TaSi₂(10-12)", "about": "Part of a network of reactions for the thermal atomic layer deposition of TaSi2 on itself. The slab was cut from the crystal at rev-vdW-DF2's lattice (a = 4.800, c = 6.586 Å), and is 7.6 Å thick, with its lowest 52% of atoms held and Si outermost. In rev-vdW-DF2 it had the lowest surface energy of 24 endings of 6 low-index faces that aren't polar, each in its smallest cell, at chemical potentials midway between those of the film's equilibria with its two neighbouring solids. In rev-vdW-DF2's tests of this slab with Cl, CO and an adatom, a finer k-mesh than the energies' moved an energy of adsorption by up to 0.009 eV (0.6%), a wider cell (where the site was the same) by 0.01 eV (0.7%), and more held layers by 0.06 eV (3.8%), where the percentages are of those energies' mean size.", "method": "Plane-wave PAW DFT. rev-vdW-DF2 made the structures and vibrations, from starts that learned potentials proposed, and r²SCAN+rVV10, optB88-vdW and RPBE are single points on those structures. optB88-vdW is close kin to rev-vdW-DF2, so their agreement shows little, and RPBE has no dispersion, so it binds large fragments too weakly. A star marks what is adsorbed. Each fragment is alone in its cell on a clean face, where a film that grows is crowded and rough. Energies are electronic, with no zero-point energy unless they say so. The slab is Ta27Si60, with its lowest 45 atoms held, in a cell of 1.53 nm² by 25 Å, with a dipole correction. Its k-mesh is 2×2 shifted for structures and 3×3 shifted for energies, which are extrapolated from a Gaussian smearing of 0.2 eV. Each energy had a search for lower electronic states. rev-vdW-DF2's also tested for a magnet, and the other methods have spin only where it found one. Free molecules and solids were relaxed in rev-vdW-DF2 too, in cells and meshes of their own, and each method has one cutoff for them and the slab. Atoms count as bonded within 1.22 times the sum of their covalent radii plus 0.1 Å, and hollows of different stacking aren't told apart. Wavenumbers are with the slab held still, so by the reduced mass the stretch of a bond to one of its atoms is too low, by up to about half where that atom is much the lighter.", "search": "The learned potential PET-MAD relaxed 112 starts, which were made by docking it at random sites. It then tried 64 changes to the lowest. Another learned potential relaxed 144 more starts. DFT relaxed 5 of the proposed structures.", "known_errors": ["Against 9 binding energies of H, O and small molecules on Ru, Rh and Ir, derived from measurements, the mean absolute error was 0.33 eV (29% of the mean size) in rev-vdW-DF2, 0.49 (43%) in r²SCAN+rVV10, 0.33 (29%) in optB88-vdW and 0.29 (25%) in RPBE. In rev-vdW-DF2, all of them were too strong. RPBE's error is mostly that of NH₃ and two alkanes, which it binds too weakly or not at all. In rev-vdW-DF2, 7 differences between them of over 0.2 eV (0.61 on average) were 25% off, and 100% had the right sign. So rev-vdW-DF2 missed our pass mark (0.2 eV and 25%, with differences under 50% off and 85% right in sign). Trends between faces are barely tested. No measured case had a halogen, a precursor or a large ligand, or was on Mo or a compound.", "A random 75 early fragments were searched again, about three times as hard and from another seed. In rev-vdW-DF2 that found a state over 0.1 eV lower (3% of a mean formation energy) in 6 of them, by at most 0.8 eV. The larger ones among them had had about 50 to 65 starts on PET-MAD, where later ones have 112."], "first_starts_that_became_something_else_on_PET-MAD": {"CH3CHCH2*": 1}, "formation_energy_eV": {"reaction": "3 CH4(g) → CH3CH2CH* + 3 H2(g)", "rev-vdW-DF2": 1.71, "r²SCAN+rVV10": 1.89, "optB88-vdW": 1.7, "RPBE": 2.76, "range": "1.06 eV, 53% of their mean size (0.19 eV without RPBE)", "signs": "agree"}, "in_rev-vdW-DF2": {"bonded": "C to 2 Si and 1 Ta; H to 1 Ta", "bonds_to_the_slab_Å": {"C1–Si(s)": [1.91, 1.96], "C1–Ta(s)": [2.54], "H2–Ta(s)": [2.1]}, "own_bonds_Å": {"C1–H2": 1.15, "C1–C3": 1.55, "C3–H4": 1.1, "C3–H5": 1.1, "C3–C6": 1.53, "C6–H7": 1.1, "C6–H8": 1.1, "C6–H9": 1.1}, "bader_charge_e": -1.3, "bader_charges_e": {"C1": -1.36, "H2": -0.04, "C3": 0.07, "H4": 0.01, "H5": 0.0, "C6": 0.03, "H7": 0.01, "H8": -0.01, "H9": -0.0}, "work_function_eV": {"clean": 4.94, "with_it": 4.64}, "d_band_centre_of_the_bonded_atoms_when_clean_eV": 0.57, "largest_move_of_a_slab_atom_Å": 0.43, "wavenumbers_cm-1": "59 86 132 242 251 326 454 577 771 819 876 1012 1038 1057 1245 1291 1365 1382 1427 1442 1443 2395 2912 2929 2952 2990 3013", "poses_and_their_eV_above_it_on_the_structures_mesh": [["C to 1 Si and 2 Ta; H to 1 Ta", -0.02], ["C to 2 Si and 1 Ta; H to 1 Ta", 0.0], ["C to 1 Si and 1 Ta", 0.01], ["C to 1 Si and 1 Ta", 0.03], ["C to 1 Si and 1 Ta", 0.13]], "structure_Å": "C1 0.00 0.00 0.46; H2 0.58 -0.98 0.30; C3 0.25 0.25 1.97; H4 -0.27 1.18 2.26; H5 1.33 0.41 2.13; C6 -0.23 -0.92 2.84; H7 -0.02 -0.72 3.90; H8 -1.31 -1.08 2.73; H9 0.28 -1.85 2.56; Ta(s) -0.15 -1.46 -1.61; Si(s) 0.75 1.32 -0.69; Si(s) -1.91 -0.15 0.03"}, "run_times": ["a search for a fragment's poses with the learned potential PET-MAD (96 atoms): 946 s on 16 vCPUs (Intel Xeon).", "relaxations with a learned potential, and not DFT (96 atoms): 18 s on one shared H100.", "rev-vdW-DF2 relaxation of a slab, 6 runs (87 to 96 atoms): 36 to 747 s each on 16 vCPUs (AMD EPYC, Intel Xeon).", "rev-vdW-DF2 single point on a slab, with a search for lower electronic states, 4 runs (87 to 96 atoms): 24 to 953 s each on 16 vCPUs (AMD EPYC, Intel Xeon).", "r²SCAN+rVV10 single point on a slab, with a search for lower electronic states, 2 runs (87 to 96 atoms): 135 to 219 s each on 16 vCPUs (AMD EPYC).", "optB88-vdW single point on a slab, with a search for lower electronic states, 2 runs (87 to 96 atoms): 43 to 81 s each on 16 vCPUs (AMD EPYC).", "RPBE single point on a slab, with a search for lower electronic states, 2 runs (87 to 96 atoms): 48 to 65 s each on 16 vCPUs (AMD EPYC).", "rev-vdW-DF2 force constants of an adsorbate by finite differences in the DFT code, 2 runs (96 atoms): 524 to 636 s each on 16 vCPUs (AMD EPYC)."]}